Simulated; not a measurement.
{"formula": "MnFeSn4", "space_group": "I422", "property": "magnetic ground state among collinear orders", "method": {"name": "r²SCAN", "program": "dft", "known_error": "On metals of V to Ni other than oxides and halides in our tests, it told rightly whether a magnet has a net moment or is an antiferromagnet in 82 of 96, made strong magnets' net moments 14% too large on average, and gave moments to 13 of 22 that have no magnetic order. Its competing phases and elements may have used any of our builds. Put on one zero, their energies agreed within 0.13 meV per atom in nine of ten, but about one magnetic run in fifty ended in another state."}, "notes": ["The moments are spins alone, and a site's is that within a sphere whose radius is about 0.4 of its atom's shortest bond.", "The values with spin–orbit coupling rest on a further run, with no atom moved and the spins started along c. All the others leave it out.", "r²SCAN puts the magnetic metals Cr, Fe and Co too low in energy beside many of their compounds, so one that has been made can seem unstable, most of all where that element is among its competing phases. r²SCAN puts grey tin, the reference for Sn, about 0.1 eV per atom too far below white tin, the metal (against the real difference in Mehl et al., arXiv:2010.07168). So a metal's formation energy can be about 0.1 eV too high for each Sn atom, as our fit to measured intermetallics also finds, with a wide scatter. That changes its energy above the hull only where elemental Sn is a competing phase.", "Plain r²SCAN's moments in the antiferromagnetic metals that we tested were about right where the measured ones are large, but 1 to 2 μB too high where those are about 2 μB or less. Plain r²SCAN also gives moments, small or large, to many metals that have no magnetic order."], "caution": "Some of these results are doubtful; see the notes after them.", "values": {"magnetic_order": "antiferromagnetic", "kind_of_order_is_decided_in_this_method": true, "net_moment_μB_per_formula_unit": 0.0, "site_moments_μB": {"Mn": [3.41, -3.41], "Fe": [2.61, -2.61], "Sn": [0.08, -0.08, 0.0]}, "with_spin_orbit": {"sizes_of_spin_moments_μB": {"Mn": 3.42, "Fe": 2.64}}, "without_it_on_the_same_k_points": {"sizes_of_spin_moments_μB": {"Mn": 3.42, "Fe": 2.64}}, "list_of_orders": [{"order": "the ground state's order (spins opposed in none of the Fe–Mn pairs at 2.69 Å and half at 4.73 Å)", "energy_meV_per_magnetic_atom": -43}, {"order": "spins opposed in none of the Fe–Mn pairs at 2.69 Å and 3/4 at 4.73 Å", "energy_meV_per_magnetic_atom": -36}, {"order": "spins opposed in half of the Fe–Mn pairs at 2.69 Å and all at 4.73 Å", "energy_meV_per_magnetic_atom": -25}, {"order": "spins opposed in none of the Fe–Mn pairs at 2.69 Å and all at 4.73 Å", "energy_meV_per_magnetic_atom": -15.5}, {"order": "parallel spins", "energy_meV_per_magnetic_atom": 0}, {"order": "Fe opposed to Mn (spins opposed in all of the Fe–Mn pairs at 2.69 Å and all at 4.73 Å)", "energy_meV_per_magnetic_atom": 109}]}, "structure": {"cell": {"a": 6.663, "c": 5.406}, "sites": [["Mn", "2a", 0, 0, 0], ["Fe", "2b", 0, 0, 0.5], ["Sn", "8j", 0.3385, 0.8385, 0.25]], "relaxed_in": "r²SCAN", "starting_structure": "a calculated one from the Materials Project"}, "ground_state": {"method": "r²SCAN", "program": "dft", "energy_above_hull_meV_per_atom": 88}, "notes_on_the_results": {"notes": ["By their coarse meshes of k-points, the list's energies can be several meV off.", "Spins are parallel out to 2.70 Å, and opposed in half of the Fe–Mn pairs at 4.71 Å and in none of the Fe–Fe pairs at 5.41 Å. The spins form alternating (110) layers, 4.7 Å apart.", "This is the lowest state found from 11 collinear starts. The list's distances and energies, per Mn or Fe atom, are from rougher runs with fewer k-points, on the structure relaxed from parallel spins. With the two compared states relaxed and with the full k-points, this state lies 54 meV per Mn or Fe atom below parallel spins. The list leaves out further states, from +63 up.", "In its magnetic order, a distortion strains the crystal by up to 0.2% and shifts atoms by up to 0.01 Å, which is averaged out in the structure that is given."]}}